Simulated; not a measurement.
{"formula": "Rh12GaB6", "space_group": "Im-3", "property": "magnetic moments under pressure", "method": {"name": "r²SCAN, from cells of slightly less and more volume with the shape and atoms relaxed, at 0 K", "program": "dft", "known_error": "In our tests of r²SCAN on three strongly magnetic metals, the net moment's fall with pressure was within 12% of the measured one in two of them, but three times too small in YFe₂, and in 29 crystals whose d ln m/d ln V was 1 or more, another meta-GGA found no magnetic order in half, and typically differed by a factor of two in the rest."}, "caution": "The crystal's structure or ground state is in some doubt; see the notes after the results.", "structure": {"cell": {"a": 7.58}, "sites": [["Rh", "24g", 0, 0.1823, 0.3079], ["Ga", "2a", 0, 0, 0], ["B", "12e", 0.1199, 0, 0.5]], "relaxed_in": "r²SCAN", "starting_structure": "a calculated one from the Alexandria database"}, "values": {"log_moment_slope_with_log_volume": 3.37, "hydrostatic_bulk_modulus_GPa": 236}, "ground_state": {"method": "r²SCAN", "program": "dft", "energy_above_hull_meV_per_atom": 33, "magnetic_order": "ferromagnetic", "kind_of_order_is_decided_in_this_method": false}, "notes_on_the_results": {"notes": ["With 2% less and more volume (steps of 0.02 in ln V), and the shape and atoms relaxed, in the same magnetic order, the pressure changes by +4.98 and −4.44 GPa, which is a bulk modulus of 236 GPa.", "The integral of the spin density's size, which is 0.14 μB per atom, changes by −7.12% when squeezed and by +6.35% when stretched, so d ln m/d ln V is 3.37. The net moment changes by −0.149 and +0.130 μB per formula unit.", "The remaining notes are on the crystal's structure and ground state.", "The magnetic order is undecided, since the lowest states are too close to rank with confidence. DFT often gives a metal weak moments that the real one lacks, so this one's may not be real."]}, "run_times": {"this_property": ["r²SCAN relaxation in a fixed cell, 3 runs (19 atoms, 8×8×8 k-mesh, spin-polarised): from 20 s (2 steps) to 36 s (4 steps) on 16 vCPUs, summing to 80 s."]}}